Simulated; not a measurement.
{"formula": "MnIn2TeO8", "space_group": "Cmmm", "property": "electronic permittivity and Born charges", "method": {"name": "HSE06 perturbation theory, with the ions held, on the structure from r²SCAN+U (U = 1.7 eV on Mn), in its magnetic order and averaged over that order's domains", "program": "dft", "known_error": "In our tests of HSE06 on 15 magnetic insulators, beside four in which it gave no value or didn't finish, the electronic permittivity was typically 6% from the measured one, and no crystal's mean error was much over 10%, except in two compounds of Eu, whose values were 20 and 51% too high."}, "notes": ["The indices and the reflectance, at normal incidence, hold well below the gap and above the vibrations, and the polarisability is by Clausius and Mossotti's relation. A single permittivity is a mean over directions, and the single index and the reflectance follow from the mean electronic permittivity. The principal indices are listed lowest first, and the birefringence is their spread.", "Tensors have x along a and y in the plane of a and b, and a Born tensor is that of the atom at its site's listed position, with a row for each direction of the field. An element's sites are numbered in the structure's order.", "The structure's stability wasn't tested in HSE06.", "The values leave out spin–orbit coupling.", "The remaining notes are on the crystal's structure and ground state.", "In our tests on oxides, the gap in r²SCAN with a U missed measured ones by 0.5 eV on average, and was about as often too wide as too narrow.", "r²SCAN+U can choose the wrong magnetic order, or give one to a crystal that really has none."], "caution": "Some of these results are doubtful; see the notes after them.", "structure": {"cell": {"a": 6.568, "b": 6.913, "c": 6.203}, "sites": [["Mn", "2a", 0, 0, 0], ["In", "4l", 0, 0.5, 0.2424], ["Te", "2d", 0, 0, 0.5], ["O", "4g", 0.2819, 0, 0], ["O", "4h", 0.2901, 0, 0.5], ["O", "8n", 0, 0.1774, 0.2545]], "relaxed_in": "r²SCAN+U (U = 1.7 eV on Mn)", "starting_structure": "a guess, made by putting other elements into a known structure and scaling its cell"}, "values": {"electronic_permittivity": 4.9, "refractive_index": 2.21, "principal_refractive_indices": [1.972, 2.262, 2.387], "birefringence": 0.416, "reflectance_below_the_gap": 0.143, "electronic_polarisability_Å3_per_formula_unit": 19.0, "electronic_permittivity_tensor": [[5.12, 0, 0], [0, 3.89, 0], [0, 0, 5.7]], "born_charges_e": [{"site": "Mn", "mean": 4.45, "tensor": [[5.71, 0, 0], [0, 2.09, 0], [0, 0, 5.54]]}, {"site": "In", "mean": 3.82, "tensor": [[4.2, 0, 0], [0, 3.97, 0], [0, 0, 3.31]]}, {"site": "Te", "mean": 5.56, "tensor": [[5.54, 0, 0], [0, 3.1, 0], [0, 0, 8.03]]}, {"site": "O1", "mean": -2.4, "tensor": [[-4.61, 0, 0], [0, -1.08, 0], [0, 0, -1.5]]}, {"site": "O2", "mean": -2.22, "tensor": [[-3.09, 0, 0], [0, -1.23, 0], [0, 0, -2.34]]}, {"site": "O3", "mean": -2.1, "tensor": [[-1.06, 0, 0], [0, -2.13, -0.12], [0, -0.56, -3.12]]}]}, "ground_state": {"method": "r²SCAN+U", "program": "dft", "energy_above_hull_meV_per_atom": 94, "magnetic_order": "antiferromagnetic"}, "notes_on_the_results": {"notes": ["Where the gap without exact exchange is narrow or closed, as it is here, HSE06's electronic permittivity can be far off."]}, "run_times": {"this_property": ["HSE06 single point (24 atoms, 36 k-points, spin-polarised): 40 s on 16 vCPUs (AMD EPYC).", "HSE06 DFPT permittivity and Born charges with their ground state (24 atoms, 36 k-points, further k-points of its own for the field's response, spin-polarised): 7.7 min on 32 vCPUs (AMD EPYC).", "Together these used 4.3 vCPU-hours."]}}